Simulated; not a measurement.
{"formula": "TiVGaC", "space_group": "P-3m1", "property": "optical response and colour of a metal", "method": {"name": "r²SCAN", "program": "dft", "known_error": "In our tests on 21 metals, its reflectance near 633 nm missed the measured one by 4 percentage points in the median, but by 19 to 28 in copper, TiN and AuAl₂, and in an earlier test by 38 in VN."}, "notes": ["The spectrum is that of independent particles, without local fields or spin–orbit coupling. The free electrons' damping isn't calculated, but taken as 0.1 eV. The transitions between bands are smeared by 0.1 eV, and their lifetimes, which would smooth peaks and dips, are left out.", "A reflectance is a flat surface's at normal incidence, and the colour is that of its mirror reflection in daylight. They and ε are means over polarisations. The film is free-standing and has that mean ε, and the sunlight is AM1.5G. The sphere is far smaller than the wavelength, and a value for a range is a mean over photon energy.", "The lowest plasmon is taken as the first energy at which ε₁ rises through zero with an ε₂ under 2, or under 5 if that zero is sharp. The strongest peak of energy loss can lie far higher. Over 8 eV ε₁ often grazes zero, so the plasmon can be many eV wide, and another zero could have counted. Its energy hasn't been tested against measurement."], "structure": {"cell": {"a": 2.993, "c": 13.063}, "sites": [["Ti", "2d", "1/3", "2/3", 0.0892], ["V", "2d", "1/3", "2/3", 0.4182], ["Ga", "2d", "1/3", "2/3", 0.7424], ["C", "1a", 0, 0, 0], ["C", "1b", 0, 0, 0.5]], "relaxed_in": "r²SCAN", "starting_structure": "a calculated one, made by putting other elements into a structure from the Materials Project or the Crystallography Open Database and relaxing it with the learned potential PET-OMat"}, "values": {"unscreened_plasma_energy_of_free_electrons_eV": 2.67, "least_unscreened_plasma_energy_over_polarisations_eV": 2.49, "polarisation_of_plasmon_and_onset": "none, as they are those of the mean ε", "lowest_plasmon_eV": 17.44, "interband_onset_eV": null, "reflectance_percent": {"450 nm": 50, "550 nm": 51, "633 nm": 52, "650 nm": 52}, "permittivity_at_633_nm": {"ε1": 6.7, "ε2": 23}, "interband_ε2": {"0.5 eV": 50, "0.75 eV": 38, "1 eV": 27, "1.25 eV": 25, "1.5 eV": 22, "2 eV": 23, "3 eV": 15, "5 eV": 14}, "colour_CIELAB": {"L*": 77, "a*": 0, "b*": 2, "C*": 2}, "sunlight_absorbed_by_an_opaque_piece_percent": 47, "daylight_through_a_10_nm_film_percent": 21, "width_of_hyperbolic_range_eV": 0.0, "absorption_of_a_small_sphere_in_water_um2_per_um3": {"400 to 700 nm": 13, "700 to 1350 nm": 4.6}, "mean_interband_ε2_from_800_to_2500_nm": 31}, "ground_state": {"method": "r²SCAN", "program": "dft", "energy_above_hull_meV_per_atom": 9, "magnetic_order": "none"}, "notes_on_the_results": {"notes": ["The free electrons' plasma energy is 2.67 eV (2.8 across c and 2.5 along c). The mean ε₁ first rises through zero at 0.61 eV, but with an ε₂ of 45 that is too damped to count as a plasmon. The lowest zero that is sharp, or has little loss, is the plasmon at 17.44 eV.", "Up to 8 eV, the mean ε₂ of the transitions between bands has a local peak of 15 at 4.3 eV. It is already over 1 at 0.3 eV, the lowest energy that is looked at, so no onset is given. A clear window, in which it stays under 1 just above the plasmon, is looked for only where the plasmon lies under 5 eV.", "Between 0.5 and 5 eV, a small sphere of it in water absorbs with its most prominent peak at 3.83 eV, where its cross-section for each volume is 27 μm² per μm³ and ε is 1.9 + 12i for the polarisation that absorbs most. By 5 eV that cross-section has risen further, to 35. The sphere's plasmon needs ε₁ near −3.5 and a small ε₂.", "From 4.74 eV to 5.36 eV, ε₁ is negative for one polarisation and positive for another, and that is the widest of several such stretches. But to count as hyperbolic it has to be larger in size than ε₂ in both, and no such range is 0.05 eV wide. Within that stretch it comes nearest at 5.08 eV, where ε is −2.8 + 12i across c and 4.1 + 16i along c."]}, "run_times": {"this_property": ["r²SCAN single point with independent-particle optics (8 atoms, 900 k-points, 96 bands, k·p interpolation between the k-points): 71 s on 4 vCPUs (AMD EPYC)."]}}